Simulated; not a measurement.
{"formula": "Co5Al6", "space_group": "Immm", "property": "surface energy and work function", "of": {"face": "(0 0 1)", "termination": "Co, with CoAl2 at 0.10 Å beneath it as cut"}, "method": {"name": "r²SCAN on a slab", "program": "dft", "known_error": "In our r²SCAN tests on four faces of Fe and Ni, work functions were 0.25 to 1.0 eV too low, and Fe's mean surface energy matched measurement; other magnets' are untested."}, "notes": ["The slab was started in the crystal's magnetic order, and no other was tried at the face.", "The surface stress is rough: in our test on one face of a metal, it went from 0.8 to 1.9 N/m with the mesh and the thickness.", "The moments are sizes, for each element's outermost atoms, however deep those lie. Each is within a sphere whose radius is about 0.4 of its atom's shortest bond, so a change in that bond at the face changes the value by that alone.", "The cut breaks 35.8 Co–Al (2.43 to 2.49 Å) and 17.9 Co–Co (2.82 to 2.83 Å) bonds per nm², for the two new faces together.", "The slab is bare and stoichiometric. A learned potential (PET-OMat) chose its cut and starting positions, from which r²SCAN relaxed it. A reconstruction may have been missed, and no other thickness was tried.", "The remaining notes are on the crystal's structure and ground state.", "r²SCAN puts the magnetic metals Cr, Fe and Co too low in energy beside many of their compounds, so one that has been made can seem unstable, most of all where that element is among its competing phases."], "caution": "The crystal's structure or ground state is in some doubt; see the notes after the results.", "structure": {"cell": {"a": 4.013, "b": 5.568, "c": 12.006}, "sites": [["Co", "2a", 0, 0, 0], ["Co", "4i", 0, 0, 0.3281], ["Co", "4j", 0.5, 0, 0.1626], ["Al", "4h", 0, 0.238, 0.5], ["Al", "8l", 0, 0.2557, 0.1639]], "relaxed_in": "r²SCAN", "starting_structure": "a calculated one from the Alexandria database", "slab": {"atoms": 44, "thickness_A": 12.0, "surface_cell": {"a": 5.57, "b": 8.03, "gamma": 90.0}}}, "values": {"surface_energy_J_per_m2": 2.21, "work_function_eV": 4.64, "tensile_surface_stress_averaged_over_directions_N_per_m": 1.9, "outer_atoms_move_out_from_slab_middle_A": {"Co": -0.05}, "moment_within_spheres_of_topmost_atoms_μB": {"Co": 0.99}, "their_moment_within_spheres_in_the_crystal_μB": {"Co": 0.52}}, "ground_state": {"method": "r²SCAN", "program": "dft", "energy_above_hull_meV_per_atom": 47, "magnetic_order": "antiferromagnetic", "kind_of_order_is_decided_in_this_method": false}, "notes_on_the_results": {"notes": ["The remaining notes are on the crystal's structure and ground state.", "The magnetic order is undecided, since the lowest states are too close to rank with confidence. DFT often gives a metal weak moments that the real one lacks, so this one's may not be real."]}, "run_times": {"this_property": ["The learned potential PET-OMat, first guess at the structure, which DFT may not use (22 atoms): 14 s on 4 vCPUs (AMD EPYC).", "The learned potential PET-OMat, screening and relaxations of candidate slabs, 6 runs: from 12 s (at most 96 atoms) to 4.5 min (at most 96 atoms, 11 faces) on 16 vCPUs, summing to 10 min.", "r²SCAN relaxation in a fixed cell, 3 runs (spin-polarised, cell with vacuum, 5 steps): from 53 s (44 atoms, 35 k-points) to 5.1 min (132 atoms, 14 k-points) on 16 vCPUs (AMD EPYC), summing to 8.6 min.", "r²SCAN single point, 5 runs (spin-polarised): from 45 s (44 atoms, 70 k-points, cell with vacuum) to 5.7 min (22 atoms, 990 k-points) on 16 vCPUs (AMD EPYC), summing to 15 min.", "r²SCAN single point (66 atoms, 56 k-points, spin-polarised, cell with vacuum): 8 s on one H100 GPU.", "Together these used 9.2 vCPU-hours and 8 s of an H100.", "These runs were for 3 cuts of its faces together."]}}